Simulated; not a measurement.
{"formula": "Sr2YRuO6", "space_group": "Fm-3m", "property": "magnetocrystalline anisotropy and orbital moments", "method": {"name": "r²SCAN with spin–orbit coupling, in the projected form, by second variation", "program": "dft", "known_error": "On insulators with first-row d³ or high-spin d⁵ ions in our tests, it missed the measured anisotropy by up to 0.35 meV per magnetic atom. On eight of those in the DFT code, second variation missed by up to 0.13 meV, which was half of that crystal's measured value, and gave the wrong sign for one with a tiny anisotropy. r²SCAN has no unique form for spins that can tilt. On 60 random magnets with small cells, in the DFT code but with older PAW data and coarser k-meshes, the spin–orbit part in its multicollinear form, which we trust less, differed from the projected form's by a median of 21%, and had the other sign for 6. In the projected form, second variation came within 10% of self-consistent runs for 56 of the 58 of those that had both."}, "notes": ["These values belong to the calculated collinear order, which may well not be the real one, and another order would have others.", "With 4d and 5d ions we have set three insulators against measurements, whose sizes are uncertain by a factor of two or three. For SrRu₂O₆ and NaOsO₃ r²SCAN gave the measured easy axis, but a smaller size, by up to about five times, or fifteen with canting left out. For (NH₄)₂ReF₆, with rubidium standing in for its ammonium, it gave about twice the size that a powder's susceptibility suggests, and the other sign.", "The anisotropy is for 0 K, and includes the dipolar energy. We haven't tested the orbital moments against measurements.", "The remaining notes are on the crystal's structure and ground state.", "r²SCAN can choose the wrong magnetic order, or give one to a crystal that really has none."], "caution": "Some of these results are doubtful; see the notes after them.", "structure": {"cell": {"a": 8.223}, "sites": [["Sr", "8c", 0.25, 0.25, 0.25], ["Y", "4a", 0, 0, 0], ["Ru", "4b", 0.5, 0.5, 0.5], ["O", "24e", 0.265, 0, 0]], "relaxed_in": "r²SCAN", "starting_structure": "a guess, made by putting other elements into a known structure and scaling its cell"}, "values": {"anisotropy_constant_MJ_per_m3": 0.18, "anisotropy_energy_meV_per_magnetic_atom": 0.15, "easy_axis": "c", "direction_is_clear_of_the_known_error": false, "orbital_moments_μB": {"spins along c": {"Ru": -0.016, "O": 0.004}, "spins along a": {"Ru": -0.015, "O": 0.003}}}, "ground_state": {"method": "r²SCAN", "program": "dft", "energy_above_hull_meV_per_atom": 38, "magnetic_order": "antiferromagnetic"}, "notes_on_the_results": {"notes": ["In the calculated order, spins are opposed in 2/3 of the Ru–Ru pairs at 5.81 Å and in none at 8.22 Å. The real crystal's pattern can be another.", "Spin–orbit coupling is added to the collinear state by second variation. In r²SCAN the spin moments within atomic spheres are Ru ±1.57, O ±0.09 μB. Without spin–orbit coupling, and on a rough k-mesh, the gap is about 0.9 eV.", "The easy axis comes out as c. Spins at right angles to it, along a, cost 0.153 meV per magnetic atom more, so K = 0.176 MJ/m³. In our tests on insulators semilocal functionals have missed by as much as this K, so which direction is easiest is in some doubt. The order has less symmetry than the crystal, and this is for the domain whose spins are reversed by the shortest step along [011] and kept by that along [110].", "In meV per magnetic atom, the energy along a less that along c is made of +0.165 from spin–orbit coupling in second variation and −0.012 from the dipolar fields between the atoms (without a sample's shape). Half the change in each element's spin–orbit energy is Sr −0.006, Y +0.001, Ru +0.167, O +0.003. That splits what two elements cause together equally between them, and would add up to the first part if second order were exact.", "Orbital moments are means over a site's atoms, projected on orthogonalised (Löwdin) atomic orbitals, in second variation, and positive where parallel to the atom's spin.", "The dipolar part is summed over the spin density of the run without spin–orbit coupling. It leaves out each atom's field on itself, taking an atom to be all the points that lie nearest to it.", "In its projected form, r²SCAN sees the spin density only along the direction that is being tested, so a tilt of the spins away from that direction has no exchange field.", "The finest k-mesh has 512 points, with a smearing of 0.05 eV. The directions are compared by their free energies at that smearing. The PAW data and the cutoff, of 594 eV, are the defaults of the DFT code.", "The remaining notes are on the crystal's structure and ground state.", "The crystal lies 38 meV per atom above another structure of this formula, one from the Materials Project in space group P2_1/c.", "Without a U, the gap in r²SCAN of a compound with moments on an open d shell can be several times too narrow.", "The ground state leaves out spin–orbit coupling, which is strong on Ru, and can change or remove the moments, and with them the order and any gap."]}, "run_times": {"this_property": ["r²SCAN single point (20 atoms, 64 k-points, spin-polarised): 33 s on 4 vCPUs (Intel Xeon).", "NumPy and SciPy, dipolar sum over the spin density: 20 s on 4 vCPUs (Intel Xeon).", "r²SCAN single point with force-theorem magnetic anisotropy, continued from the converged state, 2 runs (20 atoms, 64 k-points, spin-polarised): 77 s and 3.1 min (512-point k-mesh for the non-self-consistent bands) on 4 vCPUs (Intel Xeon).", "Together these used 21 vCPU-minutes."]}}